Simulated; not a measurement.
{"material": "amorphous SiO₂/largely crystalline HfO₂ with an oxide layer of 50% Gd and 50% Zr", "family": "dipole layers between amorphous silica and largely crystalline hafnia", "design": {"dopant": "Gd", "codopant": "Zr", "share": 50}, "added_cations_1e14_per_cm2": {"Gd": 3.63, "Zr": 3.63}, "method": "Learned potentials made this structure. NEP89 quenched the two films, and PET-MAD relaxed them, and then, with every mass set to 25 u, melted the middle of the stack at 5000 K, held it at 3200 K for 4.5 ps, cooled it to 1400 K in 9 ps and then to 100 K, and relaxed it. r²SCAN in VASP at 420 eV (PAW, Γ point, dipole correction) then relaxed it for up to 12 steps, towards 0.12 eV/Å. Atoms tagged 0 stayed where the potentials put them, and those tagged 2 moved as one body. A threshold shift is the vacuum step of a blank, which is the same stack with a layer of HfO₂, less this stack's. The learned potential is poor for open 4f shells, so it melted Y in place of Gd, and only the DFT relaxation tells the two apart. There Gd is trivalent, with its 4f electrons held in the core, so their levels are left out of the gap. Our DFT code has no PAW file of Eu, Gd or Yb with 4f in the core, so VASP calculated these cells. The undoped ones are our DFT code's.", "check_against_measurements": "This method missed its check: for six elements, differences between mean shifts were 0.32 V off, where 0.25 was allowed and predicting no change gives 0.44. That supports a large change's direction, and not its size. The other quantities are unchecked. Measured with Gd alone, in other stacks: about −0.35 V from a cap of unknown dose, though +0.11 V without the gate's silicon overlayer (Caraveo-Frescas et al., Applied Physics Letters, 2012). No measured shift was compared for Zr.", "limits": "There is no silicon channel, gate metal or fixed charge, and the layer was put at the interface by hand. The potentials have no explicit long-range electrostatics. PET-MAD's energies favour large dipoles more than r²SCAN's do, so it probably exaggerates differences between layers. The slab's free faces can set its gap. The melt's height is fixed by an assumed volume for each oxide, which the added thickness mostly repeats.", "note": "This is one small glass. Its step scatters from glass to glass by 0.6 to 1.2 V, depending on the layer, so only the mean of many is a prediction. A state's shares are of its weight inside VASP's PAW spheres, and another division would give other shares.", "zero_of_the_shifts": "The blank only adds HfO₂ to HfO₂, which should shift nothing, yet its vacuum step lies 0.26 ± 0.05 V from that of the stack with no layer, for an unknown cause. So the zero of these shifts is unsure by about that much, and those from the blank were mostly more negative than the measured ones. This layer's mean shift is negative from the blank and positive from the stack with no layer, so the calculation doesn't show which way it moves a threshold.", "threshold_shift_of_all_cells_V": {"mean": -0.202, "standard_error": 0.063, "cells": 128, "mean_from_the_stack_with_no_layer": 0.063}, "r2SCAN": {"vacuum_step_hafnia_less_silica_eV": -1.051, "slab_gap_eV": 4.191, "highest_filled_state_shares": {"O": 0.92, "Si": 0.0, "Hf": 0.06, "Gd": 0.01, "Zr": 0.01}, "lowest_empty_state_shares": {"O": 0.15, "Si": 0.0, "Hf": 0.83, "Gd": 0.01, "Zr": 0.01}, "threshold_shift_V": -0.442, "largest_force_left_eV_per_angstrom": 0.466, "dopants": {"Gd": {"effective_coordination_number": 5.26, "oxygen_bond_angstrom": 2.294, "share_of_its_oxygens_on_Si": 0.33, "share_of_its_oxygens_on_Hf": 0.57}, "Zr": {"effective_coordination_number": 4.89, "oxygen_bond_angstrom": 2.056, "share_of_its_oxygens_on_Si": 0.39, "share_of_its_oxygens_on_Hf": 0.39}}, "Si_O_Si_bridges": 43, "oxygens_on_one_Si": 10, "O_O_bonds": 0}, "HSE06_on_that_structure": {"slab_gap_eV": 5.234}, "structure_from_the_learned_potentials": {"cell_angstrom": [10.5, 10.5, 29.0], "elements": "O Si Si O O Si Si O O Si O O Si O O O O O Si O O O O O O O O O Si O O Si O O O Si Si O O O Si O O O Si O O Si O O Si Si Si O Si O O O O Si O O Si Si Si O Si Si O O O O Hf Hf O Hf Hf O O O Hf Hf O O O O O O O O O O Hf O O O Hf Hf Hf O O O O O O Hf O Hf O O O O O O O O O Hf Hf Hf O O O Hf O O O Hf O O Hf Hf Hf O O Hf O O Hf O O Hf O Hf O O Gd O Gd Zr O Gd Zr O O O O O O O Zr Zr O O O Gd", "tags": "1000101111101001001100001010101011101111000010000101110001101010001001101211121122121222121222211212211122211212112222212111111212112122221111221111111111111111111111", "positions_angstrom": [[10.46, 0.266, 9.714], [2.773, 7.508, 5.986], [5.548, 6.995, 6.79], [3.584, 1.217, 7.731], [1.181, 4.983, 10.925], [3.217, 6.475, 8.496], [10.133, 5.197, 10.532], [2.598, 0.573, 10.076], [4.782, 9.882, 9.421], [4.941, 9.324, 10.96], [8.146, 2.553, 9.102], [2.497, 7.604, 7.585], [1.402, 0.537, 16.062], [8.548, 8.969, 5.828], [0.393, 4.509, 6.565], [1.29, 2.559, 10.651], [6.854, 7.806, 7.302], [10.115, 5.268, 8.928], [3.961, 0.786, 9.219], [3.407, 9.028, 11.394], [9.142, 8.653, 8.398], [6.147, 5.694, 6.028], [2.276, 0.732, 5.598], [8.913, 0.657, 7.365], [9.751, 6.533, 11.413], [10.33, 0.14, 5.221], [5.703, 2.494, 14.353], [8.212, 4.478, 7.272], [1.118, 0.944, 10.685], [4.796, 1.503, 5.448], [9.006, 4.132, 11.012], [2.027, 4.667, 6.518], [3.054, 6.848, 10.03], [0.667, 0.478, 12.196], [4.988, 1.969, 9.689], [0.05, 9.358, 8.819], [5.086, 3.581, 9.453], [4.314, 7.185, 17.859], [5.727, 0.1, 11.741], [1.658, 7.457, 12.145], [6.69, 4.342, 6.729], [7.545, 0.778, 5.105], [4.416, 7.71, 5.834], [2.776, 3.269, 6.109], [7.253, 0.515, 11.235], [5.593, 3.934, 7.871], [2.401, 5.958, 5.55], [9.656, 5.201, 7.38], [9.346, 6.672, 6.769], [7.45, 2.092, 11.569], [8.824, 0.057, 5.833], [2.289, 3.789, 11.125], [0.225, 6.952, 12.648], [1.031, 8.484, 9.815], [1.202, 10.078, 5.926], [2.55, 5.073, 8.007], [4.798, 6.534, 8.15], [10.194, 8.212, 13.543], [3.651, 4.034, 10.161], [6.364, 1.635, 5.862], [6.365, 4.122, 10.326], [6.475, 1.238, 7.444], [7.745, 3.279, 10.503], [3.366, 1.736, 6.216], [7.773, 1.135, 8.427], [0.888, 9.844, 7.516], [2.268, 8.032, 10.795], [8.456, 7.984, 7.094], [6.737, 3.186, 5.617], [2.626, 3.718, 12.695], [7.491, 0.142, 9.682], [1.851, 8.677, 5.332], [4.4, 3.425, 19.725], [4.56, 2.153, 23.47], [9.746, 7.265, 19.453], [8.274, 3.558, 19.554], [1.265, 8.013, 19.754], [2.809, 1.004, 23.894], [5.099, 1.815, 18.95], [1.331, 7.832, 17.724], [2.806, 10.07, 22.366], [6.312, 10.069, 22.364], [4.265, 4.732, 18.208], [4.559, 3.406, 21.888], [10.057, 2.152, 19.916], [6.312, 8.696, 23.834], [9.81, 8.695, 23.846], [8.07, 8.658, 21.883], [4.68, 9.68, 18.333], [2.807, 6.257, 23.895], [6.452, 9.873, 20.227], [4.56, 0.681, 22.079], [9.807, 4.815, 22.37], [8.059, 5.934, 22.075], [6.31, 1.004, 23.893], [2.314, 9.828, 20.071], [8.211, 8.513, 19.817], [4.559, 7.403, 23.466], [2.756, 5.98, 17.285], [1.051, 8.657, 21.883], [8.062, 3.408, 21.886], [9.952, 9.786, 20.224], [6.47, 7.312, 19.517], [7.772, 1.997, 18.293], [1.058, 0.684, 22.077], [2.806, 4.816, 22.373], [4.558, 5.931, 22.08], [1.01, 3.756, 19.762], [6.287, 4.306, 20.032], [6.311, 3.445, 23.841], [6.444, 7.348, 16.562], [8.061, 0.684, 22.074], [8.029, 5.264, 18.34], [10.0, 3.744, 17.899], [1.058, 3.406, 21.89], [2.805, 8.696, 23.834], [6.309, 6.256, 23.893], [8.061, 2.151, 23.468], [6.309, 4.817, 22.37], [6.064, 5.805, 17.969], [4.56, 8.656, 21.883], [9.398, 7.366, 16.497], [2.999, 7.272, 20.127], [6.314, 0.418, 18.41], [8.228, 10.285, 12.273], [2.803, 4.474, 20.412], [9.764, 4.738, 20.312], [8.061, 7.403, 23.466], [1.329, 5.512, 18.746], [9.805, 3.443, 23.844], [7.801, 8.633, 16.319], [0.903, 0.72, 19.522], [1.056, 7.404, 23.467], [2.249, 2.205, 19.342], [9.806, 6.252, 23.895], [9.809, 10.065, 22.368], [9.809, 1.0, 23.895], [1.057, 5.932, 22.079], [4.67, 8.286, 19.705], [5.811, 5.894, 13.732], [2.926, 0.164, 16.139], [9.97, 5.865, 17.905], [2.809, 3.446, 23.845], [1.058, 2.15, 23.472], [0.847, 5.583, 16.283], [0.582, 9.812, 15.263], [9.389, 1.944, 16.801], [6.296, 4.593, 16.393], [4.249, 8.949, 16.282], [9.827, 10.262, 13.543], [5.092, 9.067, 14.178], [6.496, 0.541, 14.276], [5.225, 4.309, 14.844], [0.924, 2.004, 15.442], [3.342, 4.64, 15.657], [5.873, 8.081, 11.381], [0.478, 5.899, 13.842], [2.723, 7.385, 15.624], [0.542, 0.584, 17.524], [8.087, 9.561, 18.128], [6.233, 7.751, 13.352], [0.749, 7.56, 15.478], [7.753, 8.771, 14.328], [8.728, 0.905, 14.858], [6.362, 10.332, 16.362], [1.575, 4.056, 14.577]]}, "structure_after_r2SCAN": {"cell_angstrom": [10.5, 10.5, 29.0], "elements": "O Si Si O O Si Si O O Si O O Si O O O O O Si O O O O O O O O O Si O O Si O O O Si Si O O O Si O O O Si O O Si O O Si Si Si O Si O O O O Si O O Si Si Si O Si Si O O O O Hf Hf O Hf Hf O O O Hf Hf O O O O O O O O O O Hf O O O Hf Hf Hf O O O O O O Hf O Hf O O O O O O O O O Hf Hf Hf O O O Hf O O O Hf O O Hf Hf Hf O O Hf O O Hf O O Hf O Hf O O Gd O Gd Zr O Gd Zr O O O O O O O Zr Zr O O O Gd", "tags": "1000101111101001001100001010101011101111000010000101110001101010001001101211121122121222121222211212211122211212112222212111111212112122221111221111111111111111111111", "positions_angstrom": [[10.484, 0.271, 9.7], [2.773, 7.508, 5.986], [5.548, 6.995, 6.79], [3.584, 1.217, 7.731], [1.19, 4.9, 10.953], [3.217, 6.475, 8.496], [10.149, 5.115, 10.512], [2.632, 0.553, 10.062], [4.772, 9.829, 9.306], [4.936, 9.172, 10.801], [8.153, 2.545, 9.091], [2.497, 7.604, 7.585], [1.369, 0.056, 15.844], [8.548, 8.969, 5.828], [0.393, 4.509, 6.565], [1.32, 2.507, 10.698], [6.854, 7.806, 7.302], [10.115, 5.268, 8.928], [3.981, 0.755, 9.198], [3.398, 8.969, 11.301], [9.142, 8.653, 8.398], [6.147, 5.694, 6.028], [2.276, 0.732, 5.598], [8.913, 0.657, 7.365], [9.704, 6.484, 11.268], [10.33, 0.14, 5.221], [5.283, 1.952, 13.995], [8.212, 4.478, 7.272], [1.157, 0.891, 10.689], [4.796, 1.503, 5.448], [9.053, 4.021, 11.023], [2.027, 4.667, 6.518], [2.992, 6.777, 10.037], [0.738, 0.372, 12.173], [5.019, 1.926, 9.681], [0.05, 9.358, 8.819], [5.112, 3.544, 9.46], [4.035, 6.575, 17.486], [5.8, -0.139, 11.63], [1.542, 7.458, 12.134], [6.69, 4.342, 6.729], [7.545, 0.778, 5.105], [4.416, 7.71, 5.834], [2.776, 3.269, 6.109], [7.332, 0.378, 11.217], [5.593, 3.934, 7.871], [2.401, 5.958, 5.55], [9.656, 5.201, 7.38], [9.346, 6.672, 6.769], [7.463, 1.972, 11.538], [8.824, 0.057, 5.833], [2.332, 3.73, 11.148], [0.095, 6.883, 12.557], [1.013, 8.46, 9.791], [1.202, 10.078, 5.926], [2.55, 5.073, 8.007], [4.798, 6.534, 8.15], [9.945, 8.061, 13.45], [3.677, 3.988, 10.176], [6.364, 1.635, 5.862], [6.395, 4.067, 10.343], [6.475, 1.238, 7.444], [7.759, 3.199, 10.526], [3.366, 1.736, 6.216], [7.773, 1.135, 8.427], [0.888, 9.844, 7.516], [2.219, 7.986, 10.789], [8.456, 7.984, 7.094], [6.737, 3.186, 5.617], [2.674, 3.602, 12.731], [7.543, 0.092, 9.642], [1.851, 8.677, 5.332], [3.986, 2.741, 19.407], [4.189, 1.364, 23.126], [9.303, 6.546, 19.112], [7.732, 2.906, 19.335], [0.869, 7.163, 19.48], [2.438, 0.216, 23.55], [4.737, 1.202, 18.552], [1.023, 7.356, 17.492], [2.436, 9.282, 22.023], [5.942, 9.28, 22.021], [3.962, 4.156, 17.979], [4.189, 2.617, 21.544], [9.806, 1.358, 19.381], [5.941, 7.908, 23.491], [9.439, 7.907, 23.502], [7.7, 7.869, 21.54], [4.314, 9.039, 18.046], [2.437, 5.469, 23.552], [6.1, 9.186, 19.901], [4.189, -0.107, 21.736], [9.436, 4.027, 22.027], [7.688, 5.145, 21.732], [5.94, 0.216, 23.549], [2.111, 9.037, 19.885], [7.849, 7.888, 19.451], [4.188, 6.615, 23.123], [2.429, 5.404, 17.138], [0.681, 7.869, 21.54], [7.691, 2.619, 21.543], [9.671, 9.048, 19.896], [6.159, 6.678, 19.116], [7.363, 1.357, 18.142], [0.688, -0.104, 21.734], [2.435, 4.028, 22.03], [4.187, 5.142, 21.737], [0.618, 3.053, 19.376], [5.906, 3.571, 19.865], [5.94, 2.657, 23.498], [6.154, 6.845, 16.235], [7.691, -0.104, 21.731], [7.605, 4.449, 17.941], [9.879, 3.102, 17.498], [0.688, 2.618, 21.547], [2.434, 7.908, 23.491], [5.939, 5.467, 23.55], [7.691, 1.363, 23.125], [5.939, 4.029, 22.026], [5.708, 5.219, 17.466], [4.19, 7.868, 21.54], [9.046, 6.791, 16.267], [2.68, 6.49, 19.63], [5.921, -0.237, 18.109], [8.297, 10.185, 12.281], [2.386, 3.808, 20.059], [9.365, 3.941, 19.974], [7.69, 6.615, 23.122], [0.853, 5.001, 18.552], [9.434, 2.655, 23.501], [7.519, 8.107, 15.938], [0.77, -0.027, 19.354], [0.685, 6.616, 23.124], [2.021, 1.526, 19.202], [9.436, 5.463, 23.552], [9.439, 9.277, 22.025], [9.438, 0.212, 23.552], [0.686, 5.144, 21.736], [4.314, 7.604, 19.361], [5.223, 5.371, 13.307], [2.92, -0.173, 15.771], [9.523, 5.166, 17.588], [2.438, 2.658, 23.502], [0.688, 1.362, 23.129], [0.487, 5.07, 16.091], [0.601, 9.254, 15.152], [9.194, 1.091, 16.941], [5.696, 4.177, 15.839], [3.977, 8.357, 15.934], [9.921, 10.126, 13.573], [4.755, 8.604, 13.809], [6.21, 0.031, 14.053], [4.571, 3.736, 14.303], [0.586, 1.308, 15.03], [2.86, 4.017, 15.561], [5.768, 7.826, 11.052], [0.285, 5.705, 13.648], [2.415, 6.75, 15.439], [0.642, 0.0, 17.34], [7.809, 9.02, 17.8], [5.832, 7.204, 13.004], [0.468, 7.13, 15.403], [7.335, 8.079, 13.971], [8.478, 0.102, 14.981], [6.011, 9.705, 16.099], [1.113, 3.652, 14.458]]}, "run_times": ["melt and quench of 2 cells with the learned potential PET-MAD, 64 runs (166 atoms): 2,068 to 4,930 s each on 4 vCPUs (AMD EPYC, Intel Xeon).", "r²SCAN relaxation in VASP, 128 runs (166 atoms): 1,004 to 11,550 s each on 16 vCPUs (AMD EPYC, Intel Xeon).", "HSE06 single point in VASP, 4 runs (166 atoms): 1,607 to 2,056 s each on 16 vCPUs (AMD EPYC, Intel Xeon)."]}